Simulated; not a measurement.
{"formula": "TlFeSbF6", "space_group": "P1", "property": "effective masses", "method": {"name": "r²SCAN+U without spin–orbit coupling or phonons, as the bare bands' conductivity masses, averaged over each edge's carriers at 300 K", "program": "The DFT code and BoltzTraP2 26.3.1"}, "notes": ["A carrier's mass is the harmonic mean over directions.", "The distance to the next band is the least at one k-point, among the states within 0.1 eV of the edge.", "A density-of-states mass is that of one band with both spins which would hold as many carriers.", "Spin–orbit coupling on its heavy atoms can change the masses markedly.", "The moments are held in their order, which a real crystal may have lost at 300 K. Another order, even of nearly the same energy, can halve or double a heavy mass.", "Values are capped at 50 mₑ. A heavier mass is only rough, and the interpolation's noise can make it far too light.", "These masses can depend strongly on the U, and with the same U two codes differed by a quarter in one of our tests. Real carriers in such a crystal may hop as small polarons, which are left out.", "Coordinates of k are in the reciprocal axes of the conventional cell.", "The remaining notes are on the crystal's structure and ground state.", "In our tests on five chlorides and bromides, the gap in r²SCAN with a U was up to 1.5 eV too narrow. We have tested no fluoride, whose gap may be several eV too narrow.", "With spin–orbit coupling a gap in r²SCAN+U is usually too narrow, so it needn't be nearer the real one than the gap without.", "r²SCAN+U can choose the wrong magnetic order, or give one to a crystal that really has none."], "caution": "Some of these results are doubtful; see the notes after them.", "structure": {"cell": {"a": 5.167, "b": 5.627, "c": 6.018, "alpha": 61.36, "beta": 89.31, "gamma": 89.31}, "sites": [["Tl", "1a", 0, 0, 0], ["Fe", "1a", 0.5563, 0.3425, 0.3173], ["Sb", "1a", 0.4849, 0.667, 0.6459], ["F", "1a", 0.3108, 0.2876, 0.1107], ["F", "1a", 0.3688, 0.034, 0.6502], ["F", "1a", 0.4125, 0.7179, 0.2589], ["F", "1a", 0.7577, 0.4263, 0.5631], ["F", "1a", 0.7488, 0.9494, 0.444], ["F", "1a", 0.7378, 0.578, 0.9356]], "relaxed_in": "r²SCAN+U (U = 2.5 eV on Fe)", "starting_structure": "a calculated one from the Alexandria database"}, "values": {"electron_mass_mₑ": 0.91, "electron_masses_by_direction_mₑ": {"at 6° from b": 0.69, "at 17° from the normal to the bc plane": 0.99, "at 17° from the normal to the ab plane": 1.2}, "electron_density_of_states_mass_mₑ": 0.97, "effective_density_of_conduction_states_at_300_K_per_cm3": 2.4e+19, "conduction_bottom_at": "near k = (0, 0.62, 0.33)", "distance_to_the_next_conduction_band_of_its_spin_eV": 0.39, "distance_to_the_conduction_bottom_of_the_other_spin_eV": 0.05, "hole_mass_mₑ": "over 50", "hole_masses_by_direction_mₑ": {"at 18° from [01−1]": "over 50", "at 15° from the normal to the bc plane": "over 50", "at 6° from [011]": "over 50"}, "hole_density_of_states_mass_mₑ": 27, "effective_density_of_valence_states_at_300_K_per_cm3": 3.5e+21, "valence_top_at": "zone-boundary point k = (0.5, 0, 0.5)", "distance_to_the_next_valence_band_of_its_spin_eV": 1.47, "distance_to_the_valence_top_of_the_other_spin_eV": 1.23}, "ground_state": {"method": "r²SCAN+U", "program": "dft", "energy_above_hull_meV_per_atom": 80, "magnetic_order": "ferromagnetic", "kind_of_order_is_decided_in_this_method": false}, "notes_on_the_results": {"notes": ["Holes, whose edge lies at the zone-boundary point k = (0.5, 0, 0.5): 110 mₑ at 18° from [01−1], 230 at 15° from the normal to the bc plane and 380 at 6° from [011], with a harmonic mean of 190. Their density-of-states mass, that of one band with both spins which would hold as many carriers as all their valleys do, is 27.0 mₑ. At the edge's own wavevector, the next band of its spin lies 1.81 eV lower. Among the states within 0.1 eV of the edge, that vertical distance falls to about 1.47 eV. The other spin's edge lies about 1.23 eV lower.", "The remaining notes are on the crystal's structure and ground state.", "The crystal's relaxation moved far from the starting structure.", "The magnetic order is undecided, since the lowest states are too close to rank with confidence."], "on_the_method": {"known_error": "We have no test on magnets or on bands as narrow as its holes', whose masses depend strongly on the functional and the U, and whose real carriers often hop as small polarons."}}, "run_times": {"this_property": ["r²SCAN+U single point with band energies, 6 runs (9 atoms, 288 k-points, spin-polarised): from 13 s (bands at 1 k-point) to 61 s (bands at 308 k-points) on 16 vCPUs, summing to 4.0 min.", "BoltzTraP2, band interpolation and Boltzmann transport (9 atoms, 5 bands, 706 irreducible k-points): 14 s on 4 vCPUs (AMD EPYC).", "Together these used 64 vCPU-minutes."]}}